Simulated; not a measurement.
{"formula": "Li2CaSiO4", "space_group": "I-42m", "property": "Seebeck coefficient against doping and temperature", "of": {"carriers": "electrons"}, "method": {"name": "Boltzmann equation at a constant relaxation time, on HSE06's bands with spin–orbit coupling, as our own script fitted them to its levels and r²SCAN's", "program": "The DFT code and BoltzTraP2 26.3.1", "known_error": "In our only tests with gaps over 1 eV in r²SCAN, on three oxides and TiCoSb, whose gaps reach 2.2 eV, it fell short of all 14 measured coefficients, typically by a third."}, "notes": ["BoltzTraP2 interpolated the bands from 119 k-points that symmetry leaves distinct, and misses further points near the edges by about 1 meV.", "Each mass is that of one parabolic band with as many electrons and the same conductivity or Seebeck coefficient.", "The values without an axis are for grains of all orientations side by side.", "While one sign of carrier conducts, the coefficient depends on how the relaxation time changes with energy, and not on its length. The second set of values has scattering in proportion to the density of states, which in doped crystals missed measurements by more, nearly always falling short, and sometimes had the wrong sign.", "The highest power factor is sought among the dopings of 10¹⁷ to 10²¹ per cm³ that give the coefficient the carriers' own sign, and leave the Fermi level within 0.5 eV of the gap.", "Doping only moves the Fermi level in the static crystal's bands, which is crude at 10²¹ per cm³. Phonon drag and polarons are left out, and whether the crystal can be so doped or so heated isn't calculated.", "The remaining notes are on the crystal's structure and ground state.", "The gap in r²SCAN is typically 20 to 30% too narrow, by our tests."], "caution": "Some of these results are doubtful; see the notes after them.", "structure": {"cell": {"a": 5.029, "c": 6.459}, "sites": [["Li", "4d", 0, 0.5, 0.25], ["Ca", "2a", 0, 0, 0], ["Si", "2b", 0, 0, 0.5], ["O", "8i", 0.1905, 0.1905, 0.3571]], "relaxed_in": "r²SCAN", "starting_structure": "a measured one from the Crystallography Open Database"}, "values": {"net_doping_per_cm3": [1e+18, 1e+19, 1e+20, 1e+21], "seebeck_coefficient_microvolt_per_K": {"300 K": [-403, -213, -67, null], "600 K": [-494, -298, -124, null], "900 K": [-549, -352, -169, null]}, "seebeck_coefficient_with_scattering_by_density_of_states_microvolt_per_K": {"300 K": [-353, -169, -42, null], "600 K": [-444, -250, -85, null], "900 K": [-497, -301, -123, null]}, "seebeck_coefficient_by_axis_microvolt_per_K": {"a": {"300 K": [-404, -214, -67, null], "600 K": [-494, -299, -125, null], "900 K": [-549, -352, -169, null]}, "c": {"300 K": [-402, -212, -66, null], "600 K": [-493, -297, -123, null], "900 K": [-548, -351, -169, null]}}, "conductivity_over_relaxation_time_1e18_per_ohm_m_s": {"300 K": [0.056, 0.55, 5.3, null], "600 K": [0.054, 0.54, 5.2, null], "900 K": [0.052, 0.52, 5.0, null]}, "conductivity_over_relaxation_time_by_axis_1e18_per_ohm_m_s": {"a": {"300 K": [0.055, 0.54, 5.3, null], "600 K": [0.053, 0.53, 5.1, null], "900 K": [0.052, 0.51, 5.0, null]}, "c": {"300 K": [0.057, 0.57, 5.5, null], "600 K": [0.055, 0.55, 5.3, null], "900 K": [0.053, 0.53, 5.1, null]}}, "fermi_level_above_the_conduction_band_bottom_eV": {"300 K": [-0.06, 0.01, 0.15, null], "600 K": [-0.17, -0.04, 0.13, null], "900 K": [-0.3, -0.12, 0.11, null]}, "conductivity_mass_in_electron_masses": {"300 K": [0.51, 0.51, 0.53, null], "600 K": [0.52, 0.53, 0.55, null], "900 K": [0.54, 0.54, 0.56, null]}, "seebeck_mass_in_electron_masses": {"300 K": [0.5, 0.5, 0.49, null], "600 K": [0.5, 0.5, 0.51, null], "900 K": [0.51, 0.51, 0.52, null]}, "highest_power_factor_over_relaxation_time_1e10_W_per_m_K2_s": {"300 K": 3.0, "600 K": 8.0, "900 K": 15}, "doping_at_that_power_factor_per_cm3": {"300 K": 3e+19, "600 K": 8e+19, "900 K": 2e+20}, "seebeck_coefficient_at_that_power_factor_microvolt_per_K": {"300 K": -128, "600 K": -136, "900 K": -120}, "gap_of_these_bands_eV": 7.23}, "ground_state": {"method": "r²SCAN", "program": "dft", "energy_above_hull_meV_per_atom": 0, "magnetic_order": "none"}, "notes_on_the_results": {"notes": ["The bands are r²SCAN's, corrected by a fit to HSE06's own levels at 60 k-points. Near the edges the fit misses a point that is left out of it by about 4 meV, on average.", "The bands have a gap of 7.23 eV, against a gap of 6.22 eV in r²SCAN with spin–orbit coupling.", "Within 0.3 eV of their bottom, the conduction bands have minima at Γ (one valley).", "A null Seebeck coefficient at one doping is where the Fermi level would lie over 0.5 eV beyond the gap, which wasn't calculated."]}, "run_times": {"this_property": ["r²SCAN+SOC single point with band energies, 2 runs (8 atoms, 5×5×5 k-mesh): 8 s (bands at 59 k-points) and 15 s (bands at 84 k-points) on 16 vCPUs (Intel Xeon).", "r²SCAN+SOC single point with band energies, 2 runs (8 atoms, 5×5×5 k-mesh): 15 s (bands at 12 k-points) and 17 s (bands at 16 k-points) on 4 vCPUs (Intel Xeon).", "Gaussian-process model of a hybrid's correction to the bands, 3 runs: 1 to 2 s each on 4 vCPUs (AMD EPYC), summing to 5 s.", "HSE06+SOC single point with band energies, 2 runs (8 atoms, 75 k-points, light settings): 65 s (bands at 28 k-points) and 87 s (bands at 20 k-points) on 16 vCPUs (Intel Xeon).", "BoltzTraP2, band interpolation and Boltzmann transport (8 atoms, 16 bands, 119 irreducible k-points): 12 s on 4 vCPUs (AMD EPYC).", "BoltzTraP2, band interpolation and search for valleys (8 atoms, 16 bands, 119 irreducible k-points): 5 s on 4 vCPUs (AMD EPYC).", "Together these used 50 vCPU-minutes."]}}